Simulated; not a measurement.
{"formula": "Mg(BF4)3", "space_group": "P6_3/m", "property": "Bader charges", "method": {"name": "r²SCAN+rVV10, with Bader's analysis of the density", "program": "our DFT code", "known_error": "In our tests on over 100 crystals, our DFT code's and VASP's mean charges of an element differed by 0.01 e in the median, and by about 0.3 e at most, in perchlorates, where our DFT code's match a calculation with all the electrons."}, "notes": ["Sites are numbered by element in the order of the structure's list, and are given only where an element's atoms differ by 0.05 e or more.", "A Bader charge is not an oxidation state: in a salt it's usually smaller, and in an alloy it also counts how the atoms share the space.", "Our own script averages the atoms' charges, and gives any maximum of the density on a bond between two like atoms of a non-metal or metalloid to those atoms.", "Electrons between the atoms, as in an electride, count as an atom's unless the density has a maximum there.", "The remaining notes are on the crystal's structure and ground state.", "r²SCAN+rVV10 can give a metal moments that are too large, or that the real one lacks, and can choose the wrong order."], "caution": "The crystal's structure or ground state is in some doubt; see the notes after the results.", "values": {"mean_charges_e": {"Mg": 1.83, "B": 2.52, "F": -0.78}, "charges_of_unlike_sites_e": {"F1": -0.73, "F2": -0.71, "F3": -0.85}, "mean_basin_volumes_Å3": {"Mg": 4.8, "B": 1.0, "F": 13.3}}, "structure": {"cell": {"a": 9.243, "c": 4.912}, "sites": [["Mg", "2c", "1/3", "2/3", 0.25], ["B", "6h", 0.4053, 0.1205, 0.25], ["F", "6h", 0.0492, 0.3406, 0.25], ["F", "6h", 0.3281, 0.2154, 0.25], ["F", "12i", 0.1594, 0.6506, 0.5171]], "relaxed_in": "r²SCAN+rVV10", "starting_structure": "a calculated one from the Alexandria database"}, "ground_state": {"method": "r²SCAN+rVV10", "program": "our DFT code", "energy_above_hull_meV_per_atom": 69, "magnetic_order": "ferromagnetic", "kind_of_order_is_decided_in_this_method": false}, "notes_on_the_results": {"notes": ["The basins leave out 8% of the cell, where the density is under 0.001 electrons per bohr³.", "The remaining notes are on the crystal's structure and ground state.", "The crystal's relaxation moved far from the starting structure.", "The magnetic order is undecided, since the lowest states are too close to rank with confidence.", "The ground state's Fermi level lies about 0.3 eV below a gap of about 9.2 eV, with 2 holes between them for every 32 atoms. The crystal's carriers and moments are those of holes in its anions' p bands. A functional without exact exchange spreads such holes too far, and so can a hybrid on the same symmetric structure. A real crystal would probably trap them, on single anions or in bonds between two, and not be a magnetic metal."]}, "run_times": {"this_property": ["Our DFT code, r²SCAN+rVV10 single point with Bader charges (32 atoms, 270 k-points, spin-polarised): 55 s on 16 vCPUs (AMD EPYC)."]}}